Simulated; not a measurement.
{"formula": "TiV5", "space_group": "C2/m", "property": "electric field gradients and quadrupole couplings", "method": {"name": "r²SCAN", "program": "dft", "known_error": "In our tests on 74 crystals, none a known magnet or with a U, 83 quadrupole couplings lay typically 10% from the measured ones, but small ones can be far off, and in four salts with nearly degenerate d orbitals Fe's Mössbauer splittings were mostly 1.6 to 3 times too large."}, "notes": ["The gradients are for atoms at rest. Vzz is the tensor's principal value of largest size. A coupling is the size of eQVzz/h, for the isotope's tabulated quadrupole moment Q (Stone, IAEA, INDC(NDS)-0833, 2021). A site's number counts its element's sites in the structure's order.", "The gradients are those of the magnetic state, whose order, uneven filling of the orbitals or slight distortion can give a site a gradient or an asymmetry that the structure's symmetry forbids. Where it makes a site's atoms differ, the largest is given. An NQR line leaves out the hyperfine field of that order, which would split it.", "The remaining notes are on the crystal's structure and ground state.", "r²SCAN can give a metal moments that are too large, or that the real one lacks, and can choose the wrong order.", "r²SCAN's large moments on V made several metals' volumes over 5% too large in our tests."], "caution": "Some of these results are doubtful; see the notes after them.", "structure": {"cell": {"a": 9.353, "b": 4.263, "c": 5.334, "beta": 125.56}, "sites": [["Ti", "2a", 0, 0, 0], ["V", "2c", 0, 0, 0.5], ["V", "4i", 0.3332, 0, 0.6575], ["V", "4i", 0.3332, 0, 0.16]], "relaxed_in": "r²SCAN", "starting_structure": "a calculated one from the Alexandria database"}, "values": {"sites": {"Ti": {"Vzz_1e21_V_per_m2": -2.02, "asymmetry": 0.45, "isotope": "49Ti", "quadrupole_coupling_size_MHz": 12.1, "highest_NQR_line_MHz": 2.54}, "V1": {"Vzz_1e21_V_per_m2": 1.31, "asymmetry": 0.81, "Vzz_axis": "along a", "isotope": "51V", "quadrupole_coupling_size_MHz": 1.64, "highest_NQR_line_MHz": 0.327}, "V2": {"Vzz_1e21_V_per_m2": -0.55, "asymmetry": 0.52, "Vzz_axis": "at 85° to its shortest bond (to V)", "isotope": "51V", "quadrupole_coupling_size_MHz": 0.696, "highest_NQR_line_MHz": 0.145}, "V3": {"Vzz_1e21_V_per_m2": -0.63, "asymmetry": 0.39, "Vzz_axis": "along its bonds to Ti and V", "isotope": "51V", "quadrupole_coupling_size_MHz": 0.788, "highest_NQR_line_MHz": 0.166}}}, "ground_state": {"method": "r²SCAN", "program": "dft", "energy_above_hull_meV_per_atom": 11, "magnetic_order": "antiferromagnetic"}, "notes_on_the_results": {"notes": ["At V2, a coarser mesh of k-points changes the gradient by 5%.", "By Löwdin's projections, V1's d orbitals hold 3.94 electrons, and dxy + dx²−y² − (dxz + dyz)/2 − dz² is +0.09, with z along the axis of Vzz; V2's d orbitals hold 3.98 electrons, and dxy + dx²−y² − (dxz + dyz)/2 − dz² is +0.08, with z along the axis of Vzz; V3's d orbitals hold 4.00 electrons, and dxy + dx²−y² − (dxz + dyz)/2 − dz² is +0.01, with z along the axis of Vzz. These counts move charge from anions to cations, so they compare only between sites with like neighbours, and to about 0.03 electron. A positive imbalance makes Vzz more positive, but uneven p orbitals, which aren't counted, often outweigh it.", "At Ti, a coarser mesh of k-points may change the gradient by up to a quarter, or by 0.04 × 10²¹ V/m² where it is small.", "Where the asymmetry is near 1, Vzz's sign and axis say little."]}, "run_times": {"this_property": ["r²SCAN single point with electric field gradients, 2 runs (12 atoms, spin-polarised): 46 s (576 k-points) and 1.9 min (1,152 k-points) on 16 vCPUs (Intel Xeon).", "r²SCAN single point (12 atoms, 576 k-points, spin-polarised): 62 s on 16 vCPUs (Intel Xeon).", "Together these used 59 vCPU-minutes."]}}